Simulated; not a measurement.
{"formula": "Cd2SnO4", "space_group": "Pbam", "property": "relaxed structure and ground state", "method": {"name": "r²SCAN", "program": "dft", "spin_orbit_shift_from": {"band gap": "r²SCAN+SOC", "formation energy": "r²SCAN+SOC"}, "in_general": "The crystal is relaxed with density functional theory in a plane-wave PAW code, using r²SCAN, a meta-GGA functional, with spin. DFT starts from a learned potential's guess (PET-MAD or PET-OMat) where that lies near the starting structure, and from the starting structure too where the guess goes far. A few collinear magnetic orders are tried wherever a moment survives, and the relaxation keeps the starting symmetry unless such an order lowers it. All this is at 0 K, for perfectly ordered crystals, without zero-point energy, spin–orbit coupling, a Hubbard U or long-range dispersion forces."}, "values": {"volume_Å3_per_atom": 12.68, "density_g_per_cm3": 7.62, "formation_energy_eV_per_atom": -1.549, "cohesive_energy_eV_per_atom": 3.94, "band_gap_eV": 1.13, "least_direct_gap_eV": 1.15, "formation_energy_with_spin_orbit_eV_per_atom": -1.544, "band_gap_with_spin_orbit_eV": 1.13, "magnetic_order": "none"}, "structure": {"cell": {"a": 5.586, "b": 9.935, "c": 3.2}, "sites": [["Cd", "4g", 0.06, 0.3233, 0], ["Sn", "2b", 0, 0, 0.5], ["O", "4g", 0.2343, 0.0408, 0], ["O", "4h", 0.1361, 0.8082, 0.5]], "relaxed_in": "r²SCAN", "starting_structure": "a measured one from the Crystallography Open Database", "before_relaxation": {"space_group": "Pbam", "cell": {"a": 5.546, "b": 9.888, "c": 3.193}, "sites": [["Cd", "4g", 0.058, 0.32, 0], ["Sn", "2b", 0, 0, 0.5], ["O", "4g", 0.21, 0.05, 0], ["O", "4h", 0.13, 0.81, 0.5]]}}, "measured": ["Measured at an unlisted temperature: a = 5.546 Å, b = 9.888 Å and c = 3.193 Å (Trömel, Zeitschrift für anorganische und allgemeine Chemie 371, 237, 1969; COD 1522049). The relaxed volume is 1.4% larger. In the measured cell, the relaxed fractional coordinates put every atom within 0.17 Å of its measured place."], "notes_on_the_results": {"notes": ["Relaxed Cd₂SnO₄: space group Pbam, 14 atoms in the primitive cell, 12.68 Å³ per atom, 7.62 g/cm³", "Neighbours: Cd has 7 O (6 at 2.27 to 2.45 and 1 at 2.97 Å). Sn has 6 O (2 at 2.05 and 4 at 2.11 Å) [SnO₆ octahedron, angles 81 to 99°]. O1 has 2 Sn at 2.11 Å and 3 Cd (1 at 2.27, 1 at 2.45 and 1 at 2.97 Å). O2 has 1 Sn at 2.05 Å and 4 Cd at 2.34 Å. The shortest Cd–Cd distance is 3.15 Å, Sn–Sn 3.20 Å and Cd–Sn 3.42 Å.", "DFT ends in this structure both from the starting structure and from a learned potential's guess.", "Formation energy: −1.549 eV per atom, from hcp Cd (space group P6_3/mmc), grey Sn (space group Fd-3m) and O₂ molecules.", "Magnetism: no moments survive from a start with parallel spins.", "Band gap (r²SCAN): 1.13 eV, indirect, from the zone-boundary point k = (0, 0, 0.5) to Γ. The least direct gap is 1.15 eV, at Γ. Here k is in the reciprocal axes of the conventional cell.", "Band gap in r²SCAN, with spin–orbit coupling: 1.13 eV, against 1.13 eV without it. With it the least direct gap is 1.15 eV.", "In r²SCAN the coupling raises the formation energy by 0.005 eV per atom, to −1.544."]}, "run_times": {"this_calculation": ["r²SCAN single point (14 atoms, 60 k-points, spin-polarised): 15 s on 16 vCPUs (Intel Xeon).", "r²SCAN single point, 3 runs (14 atoms): from 5 s (36 k-points) to 9 s (216 k-points) on 4 vCPUs, summing to 22 s.", "r²SCAN relaxation (14 atoms, 60 k-points, 5 steps): 4 s on 16 vCPUs (AMD EPYC).", "r²SCAN relaxation (14 atoms, 36 k-points, 6 steps): 10 s on 4 vCPUs (AMD EPYC 9R14).", "r²SCAN single point with band energies, 3 runs (14 atoms, 60 k-points): from 6 s (bands at 10 k-points) to 16 s (bands at 90 k-points) on 4 vCPUs (Intel Xeon 6975P-C), summing to 29 s.", "r²SCAN+SOC single point with band energies (14 atoms, 36 k-points, bands at 12 k-points): 20 s on 4 vCPUs (Intel Xeon 6975P-C).", "Together these used 10 vCPU-minutes."]}}